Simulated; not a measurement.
{"material": "amorphous Al₀.₆Nb₀.₄O₁.₉ on GaN", "family": "amorphous insulators on GaN and silicon carbide", "design": {"channel": "GaN", "host": "Al", "guest": "Nb", "share": 0.4, "nitrogen": 0}, "what": "one periodic stack of amorphous Al₀.₆Nb₀.₄O₁.₉ and GaN(0001), with two interfaces", "formula": "Al24Ga120Nb16H18N120O85", "method": "Quenched from the melt with the learned potential PET-MAD, and partly relaxed in r²SCAN with the channel's inner planes held. The barriers use this stack's line-up, HSE06 edges for the channel, and dielectric-dependent PBE0 edges for the vibrating glass. The channel is two mirrored halves, whose backs are capped with hydrogen and face each other across a gap.", "check_against_measurements": {"summary": "Barriers for holes were compared with 18 photoemission values from three groups, mostly of simple oxides on GaN. A change of insulator within one group's values was 0.63 eV off, against 1.03 eV for predicting no change, but among the metal oxides alone it was hardly better than predicting no change. Barriers for electrons failed the same check (1.6 eV off, no better than no change), and oxynitrides, the interface's own dipole and the other properties are unchecked.", "properties": {"barrier for holes": {"bar": "missed, with an error in a change of 0.63 eV, where 0.5 was allowed and predicting no change gives 1.03", "least_change_taken_as_resolved": "0.65 eV"}}, "failed": {"barrier for electrons": "an error in a change of 1.63 eV, against a bar of 0.50 and 1.60 for predicting no change"}}, "known_limit": "Against 12 measured cases on GaN and SiC, ten of this method's conduction edges were within about 0.8 eV, as often high as low. MgO's was about 3 eV too low, and that of an oxide of Al and Ti 1.5 eV too high. So a change in the barrier for electrons between insulators was no better than predicting none.", "caveats": ["By our own rule, a cell is partly crystallised if its cations' strongest Bragg peak is over half a perfect crystal's. Glassy ones have 0.15 to 0.4 of it, and some lie between.", "The hybrid's gaps of these glasses can miss those of real films by about 2 eV either way. Silica's is 9.9 eV against a measured 8.9 (Afanas'ev and Stesmans, 2000), and MgO's barriers on GaN are 2.3 eV for holes and 0.1 for electrons, against a measured 1.2 and 2.8 (Supardan and colleagues, 2019)."], "against_photoemission": "This very pair wasn't compared. In the check's Al₂O₃ on GaN, the insulator's conduction edge over the channel's valence edge is 0.13 eV above the median of 3 series of measurements (whose values span 0.8 eV), and the barrier for holes is within 0.1 eV of the median of 2 series of measurements (whose values span 0.8 eV). In the check's Al₀.₆₄Ti₀.₃₆O₁.₆₈ on GaN, the insulator's conduction edge over the channel's valence edge is 1.55 eV above one group's measured value, and the barrier for holes is 0.66 eV above one group's measured value. This design may miss by another amount.", "quench_ps": 13.8, "partly_crystallised": false, "strongest_bragg_peak_of_the_cations": 0.352, "barriers_ev": {"electrons": 1.246, "holes": 1.885}, "r2scan_gap_at_one_k_point_ev": 2.01, "largest_force_left_ev_angstrom": 0.028, "structure_from_learned_potential": {"lattice_angstrom": [[9.567, 5.524, 0.0], [-9.567, 5.524, 0.0], [0.0, 0.0, 48.664]], "sites_fractional": [["Ga", 0.9956, 0.497, 0.578], ["Ga", 0.1608, 0.8282, 0.5783], ["Ga", 0.9956, 0.9939, 0.5772], ["Ga", 0.1646, 0.3319, 0.5759], ["Ga", 0.3312, 0.6647, 0.575], ["Ga", 0.3311, 0.1593, 0.5796], ["Ga", 0.4937, 0.4949, 0.5757], ["Ga", 0.6675, 0.8349, 0.5743], ["Ga", 0.4962, 0.9986, 0.5751], ["Ga", 0.6603, 0.3272, 0.5781], ["Ga", 0.8286, 0.662, 0.5758], ["Ga", 0.8364, 0.1672, 0.5756], ["N", 0.1634, 0.6633, 0.5641], ["N", 0.3286, 0.9958, 0.5633], ["N", 0.1667, 0.1638, 0.5652], ["N", 0.3304, 0.4978, 0.5626], ["N", 0.4977, 0.8324, 0.5626], ["N", 0.4942, 0.3277, 0.5639], ["N", 0.6608, 0.6641, 0.5632], ["N", 0.833, 0.0001, 0.562], ["N", 0.6667, 0.1655, 0.5641], ["N", 0.8274, 0.4936, 0.5637], ["N", 0.9945, 0.8274, 0.5632], ["N", 0.0002, 0.3328, 0.5625], ["Ga", 0.1656, 0.6664, 0.5238], ["Ga", 0.3319, 0.9995, 0.5236], ["Ga", 0.1672, 0.1661, 0.5242], ["Ga", 0.333, 0.4996, 0.5228], ["Ga", 0.4997, 0.8334, 0.5227], ["Ga", 0.4989, 0.3317, 0.5237], ["Ga", 0.6661, 0.6662, 0.523], ["Ga", 0.8341, 0.0006, 0.5227], ["Ga", 0.6672, 0.1672, 0.5235], ["Ga", 0.8327, 0.4986, 0.5237], ["Ga", 0.9996, 0.8327, 0.5235], ["Ga", 0.0003, 0.3338, 0.5231], ["N", 0.0, 0.5, 0.51], ["N", 0.1667, 0.8333, 0.51], ["N", 0.0, 0.0, 0.51], ["N", 0.1667, 0.3333, 0.51], ["N", 0.3333, 0.6667, 0.51], ["N", 0.3333, 0.1667, 0.51], ["N", 0.5, 0.5, 0.51], ["N", 0.6667, 0.8333, 0.51], ["N", 0.5, 0.0, 0.51], ["N", 0.6667, 0.3333, 0.51], ["N", 0.8333, 0.6667, 0.51], ["N", 0.8333, 0.1667, 0.51], ["Ga", 0.0, 0.5, 0.4698], ["Ga", 0.1667, 0.8333, 0.4698], ["Ga", 0.0, 0.0, 0.4698], ["Ga", 0.1667, 0.3333, 0.4698], ["Ga", 0.3333, 0.6667, 0.4698], ["Ga", 0.3333, 0.1667, 0.4698], ["Ga", 0.5, 0.5, 0.4698], ["Ga", 0.6667, 0.8333, 0.4698], ["Ga", 0.5, 0.0, 0.4698], ["Ga", 0.6667, 0.3333, 0.4698], ["Ga", 0.8333, 0.6667, 0.4698], ["Ga", 0.8333, 0.1667, 0.4698], ["N", 0.1667, 0.6667, 0.4567], ["N", 0.3333, 1.0, 0.4567], ["N", 0.1667, 0.1667, 0.4567], ["N", 0.3333, 0.5, 0.4567], ["N", 0.5, 0.8333, 0.4567], ["N", 0.5, 0.3333, 0.4567], ["N", 0.6667, 0.6667, 0.4567], ["N", 0.8333, 1.0, 0.4567], ["N", 0.6667, 0.1667, 0.4567], ["N", 0.8333, 0.5, 0.4567], ["N", 0.0, 0.8333, 0.4567], ["N", 1.0, 0.3333, 0.4567], ["Ga", 0.1667, 0.6667, 0.4165], ["Ga", 0.3333, 1.0, 0.4165], ["Ga", 0.1667, 0.1667, 0.4165], ["Ga", 0.3333, 0.5, 0.4165], ["Ga", 0.5, 0.8333, 0.4165], ["Ga", 0.5, 0.3333, 0.4165], ["Ga", 0.6667, 0.6667, 0.4165], ["Ga", 0.8333, 1.0, 0.4165], ["Ga", 0.6667, 0.1667, 0.4165], ["Ga", 0.8333, 0.5, 0.4165], ["Ga", 0.0, 0.8333, 0.4165], ["Ga", 1.0, 0.3333, 0.4165], ["N", 0.0, 0.5, 0.4033], ["N", 0.1667, 0.8333, 0.4033], ["N", 0.0, 0.0, 0.4033], ["N", 0.1667, 0.3333, 0.4033], ["N", 0.3333, 0.6667, 0.4033], ["N", 0.3333, 0.1667, 0.4033], ["N", 0.5, 0.5, 0.4033], ["N", 0.6667, 0.8333, 0.4033], ["N", 0.5, 0.0, 0.4033], ["N", 0.6667, 0.3333, 0.4033], ["N", 0.8333, 0.6667, 0.4033], ["N", 0.8333, 0.1667, 0.4033], ["Ga", 0.0, 0.5, 0.3631], ["Ga", 0.1667, 0.8333, 0.3631], ["Ga", 0.0, 0.0, 0.3631], ["Ga", 0.1667, 0.3333, 0.3631], ["Ga", 0.3333, 0.6667, 0.3631], ["Ga", 0.3333, 0.1667, 0.3631], ["Ga", 0.5, 0.5, 0.3631], ["Ga", 0.6667, 0.8333, 0.3631], ["Ga", 0.5, 0.0, 0.3631], ["Ga", 0.6667, 0.3333, 0.3631], ["Ga", 0.8333, 0.6667, 0.3631], ["Ga", 0.8333, 0.1667, 0.3631], ["N", 0.1667, 0.6667, 0.3499], ["N", 0.3333, 1.0, 0.3499], ["N", 0.1667, 0.1667, 0.3499], ["N", 0.3333, 0.5, 0.3499], ["N", 0.5, 0.8333, 0.3499], ["N", 0.5, 0.3333, 0.3499], ["N", 0.6667, 0.6667, 0.3499], ["N", 0.8333, 1.0, 0.3499], ["N", 0.6667, 0.1667, 0.3499], ["N", 0.8333, 0.5, 0.3499], ["N", 0.0, 0.8333, 0.3499], ["N", 1.0, 0.3333, 0.3499], ["H", 0.3333, 1.0, 0.329], ["H", 0.1667, 0.1667, 0.329], ["H", 0.3333, 0.5, 0.329], ["H", 0.5, 0.8333, 0.329], ["H", 0.6667, 0.6667, 0.329], ["H", 0.6667, 0.1667, 0.329], ["H", 0.8333, 0.5, 0.329], ["H", 0.0, 0.8333, 0.329], ["H", 1.0, 0.3333, 0.329], ["Ga", 0.9989, 0.502, 0.0005], ["Ga", 0.1657, 0.8405, 1.0], ["Ga", 0.9956, 0.0023, 0.9992], ["Ga", 0.1672, 0.3385, 0.0013], ["Ga", 0.3364, 0.6729, 0.9998], ["Ga", 0.3354, 0.1691, 0.0011], ["Ga", 0.5001, 0.5029, 0.0016], ["Ga", 0.668, 0.8438, 0.9991], ["Ga", 0.498, 0.0033, 0.002], ["Ga", 0.6681, 0.3371, 0.0027], ["Ga", 0.8358, 0.6681, 0.9998], ["Ga", 0.8362, 0.1714, 0.9997], ["N", 0.1669, 0.6715, 0.0119], ["N", 0.3315, 0.003, 0.0146], ["N", 0.1664, 0.1688, 0.012], ["N", 0.3347, 0.5054, 0.0133], ["N", 0.5011, 0.8373, 0.0142], ["N", 0.4999, 0.3361, 0.0146], ["N", 0.6685, 0.6734, 0.0114], ["N", 0.8337, 0.0054, 0.0137], ["N", 0.6685, 0.1695, 0.0131], ["N", 0.8341, 0.5028, 0.0144], ["N", 0.9981, 0.8374, 0.0134], ["N", 0.0001, 0.337, 0.0141], ["Ga", 0.1669, 0.6676, 0.0527], ["Ga", 0.3328, 0.0, 0.0539], ["Ga", 0.1661, 0.1662, 0.0529], ["Ga", 0.3335, 0.5011, 0.0535], ["Ga", 0.5005, 0.8336, 0.0536], ["Ga", 0.4997, 0.3333, 0.0541], ["Ga", 0.6677, 0.6685, 0.0526], ["Ga", 0.8334, 0.0006, 0.0533], ["Ga", 0.6675, 0.1667, 0.0534], ["Ga", 0.834, 0.5009, 0.0539], ["Ga", 0.9998, 0.8341, 0.0531], ["Ga", 0.9995, 0.3335, 0.0536], ["N", 0.0, 0.5, 0.0665], ["N", 0.1667, 0.8333, 0.0665], ["N", 0.0, 0.0, 0.0665], ["N", 0.1667, 0.3333, 0.0665], ["N", 0.3333, 0.6667, 0.0665], ["N", 0.3333, 0.1667, 0.0665], ["N", 0.5, 0.5, 0.0665], ["N", 0.6667, 0.8333, 0.0665], ["N", 0.5, 0.0, 0.0665], ["N", 0.6667, 0.3333, 0.0665], ["N", 0.8333, 0.6667, 0.0665], ["N", 0.8333, 0.1667, 0.0665], ["Ga", 0.0, 0.5, 0.1067], ["Ga", 0.1667, 0.8333, 0.1067], ["Ga", 0.0, 0.0, 0.1067], ["Ga", 0.1667, 0.3333, 0.1067], ["Ga", 0.3333, 0.6667, 0.1067], ["Ga", 0.3333, 0.1667, 0.1067], ["Ga", 0.5, 0.5, 0.1067], ["Ga", 0.6667, 0.8333, 0.1067], ["Ga", 0.5, 0.0, 0.1067], ["Ga", 0.6667, 0.3333, 0.1067], ["Ga", 0.8333, 0.6667, 0.1067], ["Ga", 0.8333, 0.1667, 0.1067], ["N", 0.1667, 0.6667, 0.1199], ["N", 0.3333, 1.0, 0.1199], ["N", 0.1667, 0.1667, 0.1199], ["N", 0.3333, 0.5, 0.1199], ["N", 0.5, 0.8333, 0.1199], ["N", 0.5, 0.3333, 0.1199], ["N", 0.6667, 0.6667, 0.1199], ["N", 0.8333, 1.0, 0.1199], ["N", 0.6667, 0.1667, 0.1199], ["N", 0.8333, 0.5, 0.1199], ["N", 0.0, 0.8333, 0.1199], ["N", 1.0, 0.3333, 0.1199], ["Ga", 0.1667, 0.6667, 0.1601], ["Ga", 0.3333, 1.0, 0.1601], ["Ga", 0.1667, 0.1667, 0.1601], ["Ga", 0.3333, 0.5, 0.1601], ["Ga", 0.5, 0.8333, 0.1601], ["Ga", 0.5, 0.3333, 0.1601], ["Ga", 0.6667, 0.6667, 0.1601], ["Ga", 0.8333, 1.0, 0.1601], ["Ga", 0.6667, 0.1667, 0.1601], ["Ga", 0.8333, 0.5, 0.1601], ["Ga", 0.0, 0.8333, 0.1601], ["Ga", 1.0, 0.3333, 0.1601], ["N", 0.0, 0.5, 0.1733], ["N", 0.1667, 0.8333, 0.1733], ["N", 0.0, 0.0, 0.1733], ["N", 0.1667, 0.3333, 0.1733], ["N", 0.3333, 0.6667, 0.1733], ["N", 0.3333, 0.1667, 0.1733], ["N", 0.5, 0.5, 0.1733], ["N", 0.6667, 0.8333, 0.1733], ["N", 0.5, 0.0, 0.1733], ["N", 0.6667, 0.3333, 0.1733], ["N", 0.8333, 0.6667, 0.1733], ["N", 0.8333, 0.1667, 0.1733], ["Ga", 0.0, 0.5, 0.2135], ["Ga", 0.1667, 0.8333, 0.2135], ["Ga", 0.0, 0.0, 0.2135], ["Ga", 0.1667, 0.3333, 0.2135], ["Ga", 0.3333, 0.6667, 0.2135], ["Ga", 0.3333, 0.1667, 0.2135], ["Ga", 0.5, 0.5, 0.2135], ["Ga", 0.6667, 0.8333, 0.2135], ["Ga", 0.5, 0.0, 0.2135], ["Ga", 0.6667, 0.3333, 0.2135], ["Ga", 0.8333, 0.6667, 0.2135], ["Ga", 0.8333, 0.1667, 0.2135], ["N", 0.1667, 0.6667, 0.2266], ["N", 0.3333, 1.0, 0.2266], ["N", 0.1667, 0.1667, 0.2266], ["N", 0.3333, 0.5, 0.2266], ["N", 0.5, 0.8333, 0.2266], ["N", 0.5, 0.3333, 0.2266], ["N", 0.6667, 0.6667, 0.2266], ["N", 0.8333, 1.0, 0.2266], ["N", 0.6667, 0.1667, 0.2266], ["N", 0.8333, 0.5, 0.2266], ["N", 0.0, 0.8333, 0.2266], ["N", 1.0, 0.3333, 0.2266], ["H", 0.3333, 1.0, 0.2476], ["H", 0.1667, 0.1667, 0.2476], ["H", 0.3333, 0.5, 0.2476], ["H", 0.5, 0.8333, 0.2476], ["H", 0.6667, 0.6667, 0.2476], ["H", 0.6667, 0.1667, 0.2476], ["H", 0.8333, 0.5, 0.2476], ["H", 0.0, 0.8333, 0.2476], ["H", 1.0, 0.3333, 0.2476], ["Nb", 0.7032, 0.6876, 0.6942], ["O", 0.2281, 0.4881, 0.7751], ["Al", 0.6343, 0.4857, 0.887], ["O", 0.3732, 0.7364, 0.8119], ["Al", 0.6399, 0.0115, 0.6777], ["O", 0.5411, 0.693, 0.7034], ["O", 0.3776, 0.6716, 0.613], ["Al", 0.4784, 0.1158, 0.6349], ["O", 0.4663, 0.9993, 0.9649], ["O", 0.5137, 0.914, 0.8652], ["O", 0.8409, 0.8052, 0.6671], ["O", 0.7849, 0.1595, 0.7], ["Nb", 0.03, 0.3559, 0.9385], ["Nb", 0.9982, 0.8445, 0.9368], ["Nb", 0.1025, 0.3541, 0.7508], ["Nb", 0.1043, 0.803, 0.7452], ["Al", 0.307, 0.8436, 0.7987], ["O", 0.7899, 0.4967, 0.8684], ["Al", 0.8618, 0.5127, 0.7185], ["O", 0.978, 0.4795, 0.9627], ["O", 0.0111, 0.1001, 0.7007], ["O", 0.1708, 0.751, 0.7757], ["O", 0.4324, 0.9822, 0.7796], ["O", 0.0228, 0.3321, 0.6636], ["O", 0.8652, 0.1844, 0.9617], ["O", 0.7259, 0.5342, 0.7031], ["O", 0.108, 0.0046, 0.659], ["O", 0.4902, 0.4693, 0.9639], ["O", 0.2333, 0.0964, 0.8621], ["O", 0.8026, 0.0311, 0.6609], ["O", 0.8697, 0.6599, 0.9631], ["O", 0.2536, 0.3396, 0.8867], ["Al", 0.4153, 0.6909, 0.6809], ["O", 0.7158, 0.3296, 0.7218], ["Nb", 0.3592, 0.5413, 0.8988], ["O", 0.4473, 0.7597, 0.7561], ["O", 0.9881, 0.8091, 0.8592], ["O", 0.3725, 0.6168, 0.8648], ["Al", 0.8346, 0.9992, 0.6266], ["O", 0.5201, 0.7214, 0.9123], ["Al", 0.2012, 0.9633, 0.6358], ["O", 0.9756, 0.4638, 0.6141], ["O", 0.8217, 0.838, 0.9238], ["Al", 0.7928, 0.37, 0.8902], ["O", 0.9788, 0.4986, 0.6979], ["O", 0.5077, 0.3518, 0.8646], ["O", 0.1502, 0.9907, 0.9198], ["O", 0.9376, 0.6357, 0.744], ["O", 0.3029, 0.9044, 0.7306], ["O", 0.6714, 0.0676, 0.751], ["Nb", 0.5213, 0.3477, 0.9439], ["Nb", 0.4726, 0.8661, 0.9402], ["O", 0.1719, 0.371, 0.6141], ["Al", 0.3851, 0.6368, 0.7828], ["O", 0.9739, 0.1882, 0.9187], ["O", 0.601, 0.5796, 0.6595], ["O", 0.6671, 0.3547, 0.9645], ["Al", 0.3306, 0.504, 0.6287], ["Al", 0.6943, 0.7898, 0.8971], ["O", 0.2023, 0.507, 0.9174], ["O", 0.9188, 0.4197, 0.9157], ["O", 0.7888, 0.6595, 0.8201], ["O", 0.8411, 0.8146, 0.718], ["Al", 0.9295, 0.1727, 0.6816], ["Al", 0.8303, 0.6574, 0.8545], ["O", 0.3289, 0.1151, 0.6172], ["O", 0.6704, 0.8715, 0.6122], ["O", 0.3018, 0.532, 0.6632], ["Al", 0.467, 0.7739, 0.8443], ["O", 0.6976, 0.4317, 0.9164], ["Al", 0.993, 0.0122, 0.7775], ["O", 0.3709, 0.7098, 0.9628], ["Al", 0.8787, 0.532, 0.9392], ["Al", 0.5066, 0.8401, 0.6246], ["O", 0.1543, 0.3602, 0.9642], ["Al", 0.6558, 0.0348, 0.8837], ["Nb", 0.6951, 0.7404, 0.8035], ["O", 0.773, 0.4484, 0.656], ["O", 0.9264, 0.3335, 0.7516], ["Nb", 0.1238, 0.9503, 0.8384], ["O", 0.4857, 0.4549, 0.9098], ["O", 0.9649, 0.9747, 0.6136], ["O", 0.1413, 0.8211, 0.6148], ["O", 0.2406, 0.8911, 0.8263], ["O", 0.4599, 0.4671, 0.6144], ["O", 0.8139, 0.8932, 0.7821], ["O", 0.1637, 0.8875, 0.9634], ["Al", 0.3038, 0.8813, 0.6926], ["O", 0.5101, 0.3005, 0.6682], ["O", 0.11, 0.8508, 0.7024], ["Nb", 0.6318, 0.4746, 0.6342], ["O", 0.7176, 0.2076, 0.878], ["O", 0.6991, 0.6618, 0.8768], ["O", 0.6185, 0.1431, 0.6597], ["O", 0.5967, 0.2907, 0.6153], ["O", 0.4929, 0.9852, 0.6136], ["O", 0.4185, 0.1859, 0.9154], ["Nb", 0.8221, 0.0199, 0.9352], ["Nb", 0.3513, 0.245, 0.8846], ["O", 0.3661, 0.1782, 0.9628], ["O", 0.9548, 0.9826, 0.9618], ["O", 0.7596, 0.6024, 0.6111], ["O", 0.0724, 0.9367, 0.7587], ["O", 0.6303, 0.7956, 0.8327], ["O", 0.3349, 0.9745, 0.66], ["O", 0.6467, 0.0209, 0.9224], ["O", 0.5036, 0.9585, 0.7038], ["O", 0.7724, 0.9673, 0.8896], ["O", 0.1596, 0.4095, 0.7152], ["Al", 0.0035, 0.3368, 0.6272], ["O", 0.6679, 0.8989, 0.9627], ["Nb", 0.6688, 0.3141, 0.6807], ["Nb", 0.4844, 0.9349, 0.7463], ["Al", 0.7765, 0.2181, 0.7331], ["O", 0.5235, 0.8412, 0.6602], ["O", 0.2638, 0.699, 0.6909], ["O", 0.0615, 0.1797, 0.7641], ["Nb", 0.9977, 0.9311, 0.6892], ["Al", 0.3058, 0.0174, 0.9397], ["O", 0.3483, 0.8975, 0.9212], ["Al", 0.1302, 0.4994, 0.6862], ["O", 0.9694, 0.6884, 0.9178], ["O", 0.5256, 0.6088, 0.7888], ["O", 0.8753, 0.1702, 0.6134], ["O", 0.0556, 0.0148, 0.8115]]}, "structure_after_r2scan": {"lattice_angstrom": [[9.567, 5.524, 0.0], [-9.567, 5.524, 0.0], [0.0, 0.0, 48.664]], "sites_fractional": [["Ga", 0.9981, 0.4979, 0.5776], ["Ga", 0.1635, 0.8294, 0.5783], ["Ga", 0.9981, 0.9948, 0.5771], ["Ga", 0.1671, 0.3329, 0.5758], ["Ga", 0.3336, 0.6654, 0.5749], ["Ga", 0.3337, 0.16, 0.5795], ["Ga", 0.4962, 0.4954, 0.5759], ["Ga", 0.6699, 0.8358, 0.5742], ["Ga", 0.4983, 0.9992, 0.5749], ["Ga", 0.6626, 0.328, 0.5779], ["Ga", 0.8306, 0.6622, 0.5757], ["Ga", 0.8388, 0.168, 0.5754], ["N", 0.1661, 0.6645, 0.564], ["N", 0.331, 0.9968, 0.5632], ["N", 0.1691, 0.1647, 0.5652], ["N", 0.3331, 0.4987, 0.5626], ["N", 0.5, 0.8331, 0.5626], ["N", 0.4964, 0.3285, 0.5639], ["N", 0.6627, 0.6646, 0.5634], ["N", 0.8353, 0.0009, 0.562], ["N", 0.6688, 0.166, 0.564], ["N", 0.8294, 0.4941, 0.5636], ["N", 0.9966, 0.828, 0.5634], ["N", 0.0027, 0.3335, 0.5624], ["Ga", 0.166, 0.6666, 0.5238], ["Ga", 0.3322, 0.9996, 0.5235], ["Ga", 0.1676, 0.1663, 0.5242], ["Ga", 0.3332, 0.4997, 0.5228], ["Ga", 0.4999, 0.8335, 0.5227], ["Ga", 0.499, 0.3318, 0.5238], ["Ga", 0.6662, 0.6662, 0.5231], ["Ga", 0.8344, 0.0008, 0.5227], ["Ga", 0.6675, 0.1673, 0.5234], ["Ga", 0.8328, 0.4987, 0.5236], ["Ga", 0.9998, 0.8327, 0.5235], ["Ga", 0.0006, 0.3339, 0.523], ["N", 0.0, 0.5, 0.51], ["N", 0.1667, 0.8333, 0.51], ["N", 0.0, 0.0, 0.51], ["N", 0.1667, 0.3333, 0.51], ["N", 0.3333, 0.6667, 0.51], ["N", 0.3333, 0.1667, 0.51], ["N", 0.5, 0.5, 0.51], ["N", 0.6667, 0.8333, 0.51], ["N", 0.5, 0.0, 0.51], ["N", 0.6667, 0.3333, 0.51], ["N", 0.8333, 0.6667, 0.51], ["N", 0.8333, 0.1667, 0.51], ["Ga", 0.0, 0.5, 0.4698], ["Ga", 0.1667, 0.8333, 0.4698], ["Ga", 0.0, 0.0, 0.4698], ["Ga", 0.1667, 0.3333, 0.4698], ["Ga", 0.3333, 0.6667, 0.4698], ["Ga", 0.3333, 0.1667, 0.4698], ["Ga", 0.5, 0.5, 0.4698], ["Ga", 0.6667, 0.8333, 0.4698], ["Ga", 0.5, 0.0, 0.4698], ["Ga", 0.6667, 0.3333, 0.4698], ["Ga", 0.8333, 0.6667, 0.4698], ["Ga", 0.8333, 0.1667, 0.4698], ["N", 0.1667, 0.6667, 0.4567], ["N", 0.3333, 1.0, 0.4567], ["N", 0.1667, 0.1667, 0.4567], ["N", 0.3333, 0.5, 0.4567], ["N", 0.5, 0.8333, 0.4567], ["N", 0.5, 0.3333, 0.4567], ["N", 0.6667, 0.6667, 0.4567], ["N", 0.8333, 1.0, 0.4567], ["N", 0.6667, 0.1667, 0.4567], ["N", 0.8333, 0.5, 0.4567], ["N", 0.0, 0.8333, 0.4567], ["N", 1.0, 0.3333, 0.4567], ["Ga", 0.1667, 0.6667, 0.4165], ["Ga", 0.3333, 1.0, 0.4165], ["Ga", 0.1667, 0.1667, 0.4165], ["Ga", 0.3333, 0.5, 0.4165], ["Ga", 0.5, 0.8333, 0.4165], ["Ga", 0.5, 0.3333, 0.4165], ["Ga", 0.6667, 0.6667, 0.4165], ["Ga", 0.8333, 1.0, 0.4165], ["Ga", 0.6667, 0.1667, 0.4165], ["Ga", 0.8333, 0.5, 0.4165], ["Ga", 0.0, 0.8333, 0.4165], ["Ga", 1.0, 0.3333, 0.4165], ["N", 0.0, 0.5, 0.4033], ["N", 0.1667, 0.8333, 0.4033], ["N", 0.0, 0.0, 0.4033], ["N", 0.1667, 0.3333, 0.4033], ["N", 0.3333, 0.6667, 0.4033], ["N", 0.3333, 0.1667, 0.4033], ["N", 0.5, 0.5, 0.4033], ["N", 0.6667, 0.8333, 0.4033], ["N", 0.5, 0.0, 0.4033], ["N", 0.6667, 0.3333, 0.4033], ["N", 0.8333, 0.6667, 0.4033], ["N", 0.8333, 0.1667, 0.4033], ["Ga", 0.0, 0.5, 0.3631], ["Ga", 0.1667, 0.8333, 0.3631], ["Ga", 0.0, 0.0, 0.3631], ["Ga", 0.1667, 0.3333, 0.3631], ["Ga", 0.3333, 0.6667, 0.3631], ["Ga", 0.3333, 0.1667, 0.3631], ["Ga", 0.5, 0.5, 0.3631], ["Ga", 0.6667, 0.8333, 0.3631], ["Ga", 0.5, 0.0, 0.3631], ["Ga", 0.6667, 0.3333, 0.3631], ["Ga", 0.8333, 0.6667, 0.3631], ["Ga", 0.8333, 0.1667, 0.3631], ["N", 0.1667, 0.6667, 0.3499], ["N", 0.3333, 1.0, 0.3499], ["N", 0.1667, 0.1667, 0.3499], ["N", 0.3333, 0.5, 0.3499], ["N", 0.5, 0.8333, 0.3499], ["N", 0.5, 0.3333, 0.3499], ["N", 0.6667, 0.6667, 0.3499], ["N", 0.8333, 1.0, 0.3499], ["N", 0.6667, 0.1667, 0.3499], ["N", 0.8333, 0.5, 0.3499], ["N", 0.0, 0.8333, 0.3499], ["N", 1.0, 0.3333, 0.3499], ["H", 0.3333, 1.0, 0.329], ["H", 0.1667, 0.1667, 0.329], ["H", 0.3333, 0.5, 0.329], ["H", 0.5, 0.8333, 0.329], ["H", 0.6667, 0.6667, 0.329], ["H", 0.6667, 0.1667, 0.329], ["H", 0.8333, 0.5, 0.329], ["H", 0.0, 0.8333, 0.329], ["H", 1.0, 0.3333, 0.329], ["Ga", 0.9996, 0.5001, 0.0004], ["Ga", 0.1666, 0.8384, 0.0003], ["Ga", 0.9963, 0.0005, 0.999], ["Ga", 0.1683, 0.3373, 0.0013], ["Ga", 0.3374, 0.671, 0.9998], ["Ga", 0.3363, 0.1684, 0.001], ["Ga", 0.5011, 0.5013, 0.0012], ["Ga", 0.6682, 0.842, 0.999], ["Ga", 0.4975, 0.0014, 0.0005], ["Ga", 0.6689, 0.3355, 0.0027], ["Ga", 0.8374, 0.6665, 0.9993], ["Ga", 0.8369, 0.1699, 0.9993], ["N", 0.1679, 0.6695, 0.0119], ["N", 0.333, 0.0022, 0.0143], ["N", 0.1669, 0.1675, 0.0119], ["N", 0.336, 0.504, 0.0133], ["N", 0.5016, 0.8371, 0.0137], ["N", 0.5011, 0.3351, 0.0146], ["N", 0.6698, 0.6721, 0.0112], ["N", 0.8344, 0.0042, 0.0134], ["N", 0.6684, 0.1668, 0.0126], ["N", 0.8354, 0.5017, 0.0142], ["N", 0.9989, 0.8361, 0.0133], ["N", 0.0006, 0.3352, 0.0139], ["Ga", 0.167, 0.6672, 0.0528], ["Ga", 0.3333, 0.0001, 0.0538], ["Ga", 0.1662, 0.166, 0.0529], ["Ga", 0.3337, 0.5009, 0.0535], ["Ga", 0.5005, 0.8339, 0.0533], ["Ga", 0.4998, 0.3333, 0.0541], ["Ga", 0.6679, 0.6683, 0.0525], ["Ga", 0.8335, 0.0006, 0.0532], ["Ga", 0.6671, 0.166, 0.0532], ["Ga", 0.8341, 0.5008, 0.0538], ["Ga", 0.9997, 0.8339, 0.0531], ["Ga", 0.9994, 0.3333, 0.0536], ["N", 0.0, 0.5, 0.0665], ["N", 0.1667, 0.8333, 0.0665], ["N", 0.0, 0.0, 0.0665], ["N", 0.1667, 0.3333, 0.0665], ["N", 0.3333, 0.6667, 0.0665], ["N", 0.3333, 0.1667, 0.0665], ["N", 0.5, 0.5, 0.0665], ["N", 0.6667, 0.8333, 0.0665], ["N", 0.5, 0.0, 0.0665], ["N", 0.6667, 0.3333, 0.0665], ["N", 0.8333, 0.6667, 0.0665], ["N", 0.8333, 0.1667, 0.0665], ["Ga", 0.0, 0.5, 0.1067], ["Ga", 0.1667, 0.8333, 0.1067], ["Ga", 0.0, 0.0, 0.1067], ["Ga", 0.1667, 0.3333, 0.1067], ["Ga", 0.3333, 0.6667, 0.1067], ["Ga", 0.3333, 0.1667, 0.1067], ["Ga", 0.5, 0.5, 0.1067], ["Ga", 0.6667, 0.8333, 0.1067], ["Ga", 0.5, 0.0, 0.1067], ["Ga", 0.6667, 0.3333, 0.1067], ["Ga", 0.8333, 0.6667, 0.1067], ["Ga", 0.8333, 0.1667, 0.1067], ["N", 0.1667, 0.6667, 0.1199], ["N", 0.3333, 1.0, 0.1199], ["N", 0.1667, 0.1667, 0.1199], ["N", 0.3333, 0.5, 0.1199], ["N", 0.5, 0.8333, 0.1199], ["N", 0.5, 0.3333, 0.1199], ["N", 0.6667, 0.6667, 0.1199], ["N", 0.8333, 1.0, 0.1199], ["N", 0.6667, 0.1667, 0.1199], ["N", 0.8333, 0.5, 0.1199], ["N", 0.0, 0.8333, 0.1199], ["N", 1.0, 0.3333, 0.1199], ["Ga", 0.1667, 0.6667, 0.1601], ["Ga", 0.3333, 1.0, 0.1601], ["Ga", 0.1667, 0.1667, 0.1601], ["Ga", 0.3333, 0.5, 0.1601], ["Ga", 0.5, 0.8333, 0.1601], ["Ga", 0.5, 0.3333, 0.1601], ["Ga", 0.6667, 0.6667, 0.1601], ["Ga", 0.8333, 1.0, 0.1601], ["Ga", 0.6667, 0.1667, 0.1601], ["Ga", 0.8333, 0.5, 0.1601], ["Ga", 0.0, 0.8333, 0.1601], ["Ga", 1.0, 0.3333, 0.1601], ["N", 0.0, 0.5, 0.1733], ["N", 0.1667, 0.8333, 0.1733], ["N", 0.0, 0.0, 0.1733], ["N", 0.1667, 0.3333, 0.1733], ["N", 0.3333, 0.6667, 0.1733], ["N", 0.3333, 0.1667, 0.1733], ["N", 0.5, 0.5, 0.1733], ["N", 0.6667, 0.8333, 0.1733], ["N", 0.5, 0.0, 0.1733], ["N", 0.6667, 0.3333, 0.1733], ["N", 0.8333, 0.6667, 0.1733], ["N", 0.8333, 0.1667, 0.1733], ["Ga", 0.0, 0.5, 0.2135], ["Ga", 0.1667, 0.8333, 0.2135], ["Ga", 0.0, 0.0, 0.2135], ["Ga", 0.1667, 0.3333, 0.2135], ["Ga", 0.3333, 0.6667, 0.2135], ["Ga", 0.3333, 0.1667, 0.2135], ["Ga", 0.5, 0.5, 0.2135], ["Ga", 0.6667, 0.8333, 0.2135], ["Ga", 0.5, 0.0, 0.2135], ["Ga", 0.6667, 0.3333, 0.2135], ["Ga", 0.8333, 0.6667, 0.2135], ["Ga", 0.8333, 0.1667, 0.2135], ["N", 0.1667, 0.6667, 0.2266], ["N", 0.3333, 1.0, 0.2266], ["N", 0.1667, 0.1667, 0.2266], ["N", 0.3333, 0.5, 0.2266], ["N", 0.5, 0.8333, 0.2266], ["N", 0.5, 0.3333, 0.2266], ["N", 0.6667, 0.6667, 0.2266], ["N", 0.8333, 1.0, 0.2266], ["N", 0.6667, 0.1667, 0.2266], ["N", 0.8333, 0.5, 0.2266], ["N", 0.0, 0.8333, 0.2266], ["N", 1.0, 0.3333, 0.2266], ["H", 0.3333, 1.0, 0.2476], ["H", 0.1667, 0.1667, 0.2476], ["H", 0.3333, 0.5, 0.2476], ["H", 0.5, 0.8333, 0.2476], ["H", 0.6667, 0.6667, 0.2476], ["H", 0.6667, 0.1667, 0.2476], ["H", 0.8333, 0.5, 0.2476], ["H", 0.0, 0.8333, 0.2476], ["H", 1.0, 0.3333, 0.2476], ["Nb", 0.7138, 0.692, 0.6944], ["O", 0.2483, 0.4882, 0.7734], ["Al", 0.6444, 0.4803, 0.8873], ["O", 0.3844, 0.7314, 0.8109], ["Al", 0.6476, 0.0162, 0.6775], ["O", 0.5497, 0.6949, 0.7031], ["O", 0.3828, 0.674, 0.6128], ["Al", 0.4868, 0.1198, 0.6346], ["O", 0.4608, 0.9904, 0.9633], ["O", 0.5188, 0.9064, 0.8647], ["O", 0.8495, 0.8116, 0.6673], ["O", 0.7926, 0.167, 0.6995], ["Nb", 0.0317, 0.3485, 0.9385], ["Nb", 0.0065, 0.8406, 0.9367], ["Nb", 0.1189, 0.3535, 0.75], ["Nb", 0.1171, 0.8053, 0.7449], ["Al", 0.31, 0.8313, 0.7975], ["O", 0.8018, 0.4949, 0.8685], ["Al", 0.8743, 0.5189, 0.7181], ["O", 0.9818, 0.4749, 0.9625], ["O", 0.0172, 0.1048, 0.7007], ["O", 0.1902, 0.7387, 0.7718], ["O", 0.4363, 0.9793, 0.7807], ["O", 0.0304, 0.3354, 0.6633], ["O", 0.8661, 0.1799, 0.9612], ["O", 0.7408, 0.5402, 0.7019], ["O", 0.1165, 0.0079, 0.6594], ["O", 0.4957, 0.4652, 0.9637], ["O", 0.265, 0.0822, 0.8616], ["O", 0.8092, 0.0358, 0.6608], ["O", 0.8744, 0.6562, 0.9628], ["O", 0.2653, 0.3278, 0.885], ["Al", 0.4244, 0.6968, 0.6814], ["O", 0.7293, 0.3378, 0.7218], ["Nb", 0.3628, 0.5266, 0.8976], ["O", 0.4629, 0.7675, 0.7551], ["O", 0.9898, 0.8124, 0.8606], ["O", 0.3811, 0.6079, 0.864], ["Al", 0.8396, 0.0029, 0.6265], ["O", 0.5236, 0.7116, 0.912], ["Al", 0.2099, 0.9668, 0.6361], ["O", 0.9823, 0.4678, 0.6139], ["O", 0.8275, 0.8332, 0.9235], ["Al", 0.8023, 0.3654, 0.8897], ["O", 0.9902, 0.503, 0.6975], ["O", 0.523, 0.3431, 0.865], ["O", 0.1616, 0.9853, 0.9202], ["O", 0.9475, 0.6408, 0.7437], ["O", 0.3173, 0.9202, 0.7303], ["O", 0.6785, 0.0783, 0.7511], ["Nb", 0.5266, 0.3423, 0.9441], ["Nb", 0.4744, 0.8505, 0.9388], ["O", 0.1769, 0.3746, 0.614], ["Al", 0.4031, 0.6401, 0.781], ["O", 0.9766, 0.1809, 0.9184], ["O", 0.6112, 0.5843, 0.6597], ["O", 0.6717, 0.3488, 0.9645], ["Al", 0.3354, 0.5069, 0.6288], ["Al", 0.6982, 0.7817, 0.8972], ["O", 0.2068, 0.4932, 0.9162], ["O", 0.9294, 0.4175, 0.9151], ["O", 0.802, 0.6589, 0.82], ["O", 0.852, 0.8188, 0.7183], ["Al", 0.9365, 0.1772, 0.6814], ["Al", 0.8383, 0.6552, 0.8547], ["O", 0.3359, 0.1182, 0.6172], ["O", 0.6754, 0.8755, 0.612], ["O", 0.309, 0.5386, 0.6632], ["Al", 0.4746, 0.7668, 0.8437], ["O", 0.7078, 0.4273, 0.9165], ["Al", 0.0123, 0.0171, 0.7792], ["O", 0.3729, 0.701, 0.9627], ["Al", 0.885, 0.5287, 0.9389], ["Al", 0.5115, 0.8425, 0.6246], ["O", 0.1576, 0.3553, 0.964], ["Al", 0.6588, 0.0279, 0.8835], ["Nb", 0.7108, 0.7431, 0.8035], ["O", 0.7835, 0.4509, 0.6551], ["O", 0.9437, 0.335, 0.7508], ["Nb", 0.1312, 0.9424, 0.839], ["O", 0.4934, 0.4455, 0.9096], ["O", 0.9699, 0.979, 0.6135], ["O", 0.1492, 0.8259, 0.6148], ["O", 0.2203, 0.8591, 0.8239], ["O", 0.4644, 0.4687, 0.6147], ["O", 0.8321, 0.9001, 0.7834], ["O", 0.1671, 0.8794, 0.9635], ["Al", 0.3172, 0.8892, 0.6929], ["O", 0.5227, 0.3068, 0.6684], ["O", 0.1185, 0.8544, 0.7029], ["Nb", 0.6373, 0.4764, 0.6346], ["O", 0.7266, 0.202, 0.8779], ["O", 0.7034, 0.6545, 0.8767], ["O", 0.6272, 0.1473, 0.6592], ["O", 0.6028, 0.2929, 0.6152], ["O", 0.4976, 0.9871, 0.6134], ["O", 0.4313, 0.1781, 0.9159], ["Nb", 0.8249, 0.0131, 0.9348], ["Nb", 0.3661, 0.2343, 0.8845], ["O", 0.3696, 0.1753, 0.9629], ["O", 0.958, 0.9788, 0.9614], ["O", 0.7632, 0.6027, 0.611], ["O", 0.0896, 0.9339, 0.7623], ["O", 0.6396, 0.7912, 0.8327], ["O", 0.3443, 0.9803, 0.6602], ["O", 0.6473, 0.0126, 0.922], ["O", 0.5143, 0.9623, 0.7037], ["O", 0.7745, 0.9596, 0.89], ["O", 0.1725, 0.4117, 0.7144], ["Al", 0.0087, 0.3405, 0.6271], ["O", 0.6677, 0.8928, 0.9623], ["Nb", 0.6822, 0.3195, 0.6805], ["Nb", 0.4929, 0.9421, 0.7469], ["Al", 0.7889, 0.2256, 0.7331], ["O", 0.5306, 0.8451, 0.66], ["O", 0.2743, 0.7057, 0.6916], ["O", 0.0798, 0.1792, 0.7633], ["Nb", 0.006, 0.936, 0.6896], ["Al", 0.3178, 0.0079, 0.9412], ["O", 0.3497, 0.8824, 0.9206], ["Al", 0.1415, 0.5035, 0.686], ["O", 0.9776, 0.685, 0.9176], ["O", 0.5471, 0.6164, 0.7863], ["O", 0.88, 0.1736, 0.6132], ["O", 0.0721, 0.0229, 0.8137]]}, "definitions": "The barrier for holes is the channel's valence edge less the insulator's, and that for electrons is the insulator's conduction edge less the channel's. By our own rule, the glass's valence edge passes over one filled level for every 20 anions, which in oxides usually puts it 0.2 to 0.7 eV under the highest, and with nitrogen can put it further. Its conduction edge passes over up to as many empty levels that are spread over fewer than ten atoms.", "run_times": ["r²SCAN and HSE06 on the channel's crystal (4 atoms): 11 s on 16 vCPUs (Intel Xeon).", "melt, quench and vibrations of the glass with PET-MAD, 6 runs (110 atoms): 2,192 to 2,591 s each on 4 vCPUs (AMD EPYC).", "r²SCAN relaxation of the glass in the DFT code, 6 runs (110 atoms): 240 to 604 s each on 16 vCPUs (AMD EPYC, Intel Xeon).", "levels of the glass in the DFT code, once with HSE06 and twice with dielectric-dependent PBE0, 6 runs (110 atoms): 267 to 481 s each on 16 vCPUs (AMD EPYC, Intel Xeon).", "melt and quench of the insulator on the channel with PET-MAD, 10 runs (293 atoms): 751 to 2,015 s each on 16 vCPUs (AMD EPYC, Intel Xeon).", "r²SCAN relaxation of the stack in the DFT code, 10 runs (383 atoms): 513 to 1,626 s each on 16 vCPUs (Intel Xeon)."]}